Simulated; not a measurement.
{"material": "Re(0001) on HfO₂(001) (baddeleyite structure)", "family": "metal films on oxides and halides", "design": {"metal": "Re(0001)", "substrate": "HfO2(001)"}, "interface": "Re(0001) on HfO₂(001) (baddeleyite structure)", "metal_structure": "hcp", "model": "A clean film on a clean face, at 0 K. It is strained to a common cell with at least six of its atoms to a layer, and never to a smaller one or a multiple of that, even where the two lattices match, so it usually meets the face at many different sites. The work of adhesion is the work to part them, or twice the metal's surface energy if that is less. The contact angle follows from it by the Young–Dupré equation.", "method": "r²SCAN+rVV10 with PAW at 450 eV, in the DFT code. The learned potential PET-MAD searched for the face's reconstruction and the film's placing, and DFT relaxed the lowest that it found, with the ceramic's lower half held and the film's outer layers rigid. There is no dipole correction. Each material's crystal and surface energy, and an insulator's band edges, were calculated once beforehand, and aren't among this design's timed runs.", "check_against_measurements": {"summary": "The work of adhesion was compared with published wetting, mostly read at second hand (Harding 1970, Ogino 1973, Li 1992, Gladkikh 2015, and others). Nearly all is of liquid drops, whose works were divided by 0.78, the median ratio of the liquids' measured tensions to the calculated surface energies. On 46 pairs, changes were 0.73 J/m² off, against 0.84 for predicting none, but changes of substrate alone were no better than predicting none, and Fe, Co and Ni on silica came out about 1 J/m² too low. So the least change is supported only for a change of metal. A single contact angle, fitted to all pairs, does better, at 0.60. Pairs that reacted in the laboratory were left out, though some are allowed here, such as Ti on MgO. The angle was not scored, and the height and the barrier are unchecked. Three pairs that were found later, on Y₂O₃ and BaTiO₃, were missed by 0.4 to 0.6 J/m², and leave those figures nearly as they are. Only 16 of the listed crystals were compared, so the rest are unchecked, as are films of Sb, Bi and compounds.", "properties": {"work of adhesion": {"bar": "missed, with an error in a change of 0.73 J/m² where at most 0.45 was allowed, and 73% of signs right where 80% were needed", "least_change_taken_as_resolved": "0.8 J/m²"}}, "failed": {"a work of adhesion's change between two substrates": "an error in a change of 0.68 J/m², against a bar of 0.45 and 0.60 for predicting no change"}}, "known_limit": "The work to part is the strained film's, while the metal's surface energy is the unstrained one. The contact angle, the cap on the work of adhesion and any interface energy therefore mix the two, and may be biased where the strain changes the film's area by over 5%, as it does in this cell. The size of that bias wasn't calculated.", "work_of_adhesion_J_per_m2": 1.82, "work_to_part_J_per_m2": 1.82, "work_to_part_before_sides_relax_J_per_m2": 2.69, "work_to_part_by_PET_MAD_J_per_m2": 1.58, "given_back_as_sides_relax_J_per_m2": {"film": 0.28, "ceramic": 0.6}, "contact_angle_degrees": 116, "metal_surface_energy_J_per_m2": 3.21, "ceramic_surface_energy_mean_of_both_faces_J_per_m2": 2.01, "first_layer_above_highest_ceramic_atom_angstrom": 1.46, "first_layer_to_nearest_ceramic_atom": {"Re–O": {"least_angstrom": 2.11, "mean_angstrom": 2.34, "film_atoms": 15, "film_atoms_near_the_least": 12, "near_means_within_angstrom": 0.35}, "Re–Hf": {"least_angstrom": 2.79, "mean_angstrom": 3.12, "film_atoms": 15, "film_atoms_near_the_least": 6, "near_means_within_angstrom": 0.35}}, "in_the_top_angstrom_of_a_cell_of_the_bare_face": "2 O and 1 Hf", "area_angstrom2": 105.6, "film_principal_strains": [0.058, 0.0141], "angle_as_laid_between_film_shortest_in_plane_bond_and_face_shortest_repeat_degrees": 14.3, "k_mesh": [3, 3, 1], "electron_barrier_with_HSE06_edges_eV": 1.85, "ceramic_HSE06_gap_on_its_mesh_eV": 5.71, "barrier_range_over_the_middle_atoms_eV": 0.73, "barrier_definition": "The bulk's HSE06 conduction edge, lined up on the electrostatic potential at the slab's middle atoms, less the slab's r²SCAN+rVV10 Fermi level. The range is the span of those atoms' line-ups. That span is between single sites of a thin, relaxed slab, and isn't the mean's error. In 173 test designs the innermost atoms alone moved the mean by at most about 0.25 eV.", "bulk_HSE06_and_r2SCAN_edges_seconds_on_16_CPUs": 60, "crystals": ["HfO₂ is indexed in P21/c, with a = 5.092 Å, b = 5.184 Å, c = 5.259 Å, β = 99.3°, as DFT relaxed it."], "structure_relaxed_by_PET_MAD": {"cell_angstrom": [[10.185, 0.0, 0.0], [0.0, 10.368, 0.0], [0.0, 0.0, 29.22]], "elements": ["O", "O", "O", "O", "O", "O", "O", "O", "Hf", "Hf", "Hf", "Hf", "Hf", "Hf", "Hf", "Hf", "O", "O", "O", "O", "O", "O", "O", "O", "O", "O", "O", "O", "O", "O", "O", "O", "Hf", "Hf", "Hf", "Hf", "Hf", "Hf", "Hf", "Hf", "O", "O", "O", "O", "O", "O", "O", "O", "O", "O", "O", "O", "O", "O", "O", "O", "Hf", "Hf", "Hf", "Hf", "Hf", "Hf", "Hf", "Hf", "O", "O", "O", "O", "O", "O", "O", "O", "O", "O", "O", "O", "O", "O", "O", "O", "Hf", "Hf", "Hf", "Hf", "Hf", "Hf", "Hf", "Hf", "O", "O", "O", "O", "O", "O", "O", "O", "Re", "Re", "Re", "Re", "Re", "Re", "Re", "Re", "Re", "Re", "Re", "Re", "Re", "Re", "Re", "Re", "Re", "Re", "Re", "Re", "Re", "Re", "Re", "Re", "Re", "Re", "Re", "Re", "Re", "Re", "Re", "Re", "Re", "Re", "Re", "Re", "Re", "Re", "Re", "Re", "Re", "Re", "Re", "Re", "Re", "Re", "Re", "Re", "Re", "Re", "Re", "Re", "Re", "Re", "Re", "Re", "Re", "Re", "Re", "Re"], "positions_angstrom": [[1.488, 1.514, 5.5], [1.488, 6.698, 5.5], [6.58, 1.514, 5.5], [6.58, 6.698, 5.5], [3.794, 4.166, 5.854], [3.794, 9.35, 5.854], [8.887, 4.166, 5.854], [8.887, 9.35, 5.854], [0.268, 0.239, 6.414], [0.268, 5.422, 6.414], [5.36, 0.239, 6.414], [5.36, 5.422, 6.414], [2.623, 2.762, 6.657], [2.623, 7.946, 6.657], [7.715, 2.762, 6.657], [7.715, 7.946, 6.657], [4.128, 1.546, 7.155], [4.128, 6.73, 7.155], [9.22, 1.546, 7.155], [9.22, 6.73, 7.155], [1.038, 3.871, 7.583], [1.038, 9.055, 7.583], [6.131, 3.871, 7.583], [6.131, 9.055, 7.583], [1.408, 1.202, 8.057], [1.408, 6.386, 8.057], [6.501, 1.202, 8.057], [6.501, 6.386, 8.057], [3.356, 3.508, 8.587], [3.356, 8.692, 8.587], [8.449, 3.508, 8.587], [8.449, 8.692, 8.587], [5.029, 2.372, 8.974], [5.029, 7.555, 8.974], [10.122, 2.372, 8.974], [10.122, 7.555, 8.974], [2.172, 4.947, 9.362], [2.172, 10.131, 9.362], [7.265, 4.947, 9.362], [7.265, 10.131, 9.362], [3.828, 0.927, 9.732], [3.828, 6.111, 9.732], [8.92, 0.927, 9.732], [8.92, 6.111, 9.732], [0.587, 3.844, 10.377], [0.587, 9.028, 10.377], [5.68, 3.844, 10.377], [5.68, 9.028, 10.377], [1.063, 1.321, 10.691], [1.067, 6.49, 10.692], [6.15, 1.331, 10.698], [6.164, 6.499, 10.693], [2.944, 4.232, 11.249], [2.935, 9.429, 11.257], [8.025, 4.243, 11.239], [8.037, 9.434, 11.228], [4.583, 0.224, 11.603], [4.604, 5.379, 11.595], [9.681, 0.22, 11.591], [9.673, 5.404, 11.608], [1.715, 2.817, 12.008], [1.744, 7.971, 11.985], [6.789, 2.832, 12.013], [6.828, 8.011, 11.997], [3.376, 1.63, 12.439], [3.449, 6.846, 12.372], [8.452, 1.64, 12.423], [8.538, 6.881, 12.405], [0.192, 3.952, 12.978], [0.244, 9.106, 12.936], [5.287, 3.952, 13.037], [5.294, 9.148, 12.966], [0.61, 1.288, 13.374], [0.72, 6.501, 13.42], [5.715, 1.337, 13.388], [5.822, 6.535, 13.378], [2.564, 3.533, 13.852], [2.54, 8.652, 13.907], [7.696, 3.679, 13.811], [7.701, 8.822, 13.819], [4.13, 2.406, 14.291], [4.181, 7.545, 14.232], [9.227, 2.452, 14.217], [9.334, 7.685, 14.248], [1.462, 4.998, 14.653], [1.379, 10.14, 14.57], [6.607, 5.104, 14.624], [6.502, 10.204, 14.577], [3.044, 0.812, 14.988], [3.334, 5.85, 14.932], [7.918, 1.2, 15.107], [8.314, 6.14, 14.987], [5.154, 3.929, 15.783], [5.39, 8.674, 15.489], [0.419, 3.353, 15.504], [-0.403, 9.397, 15.433], [6.665, 4.362, 17.29], [8.579, 6.407, 17.084], [8.184, 9.259, 17.254], [7.462, 12.002, 17.155], [11.33, 6.031, 17.294], [10.735, 8.612, 17.112], [10.166, 11.37, 17.306], [9.419, 3.811, 17.223], [14.006, 5.324, 16.981], [13.367, 8.007, 17.322], [12.906, 10.834, 17.098], [12.026, 3.157, 17.206], [16.122, 7.36, 17.16], [15.499, 9.939, 17.199], [14.901, 12.742, 17.212], [7.838, 3.249, 19.295], [9.822, 5.349, 19.301], [9.197, 8.075, 19.265], [8.512, 10.882, 19.298], [12.618, 4.707, 19.21], [11.933, 7.45, 19.407], [11.281, 10.191, 19.269], [10.557, 12.972, 19.309], [15.254, 4.012, 19.324], [14.63, 6.712, 19.207], [13.969, 9.58, 19.312], [13.272, 12.294, 19.242], [7.15, 6.056, 19.262], [6.494, 8.816, 19.282], [16.008, 11.594, 19.278], [6.7, 4.454, 21.495], [8.737, 6.528, 21.495], [8.058, 9.293, 21.495], [7.379, 12.058, 21.495], [11.453, 5.837, 21.495], [10.774, 8.602, 21.495], [10.095, 11.366, 21.495], [9.416, 3.763, 21.495], [14.169, 5.146, 21.495], [13.49, 7.91, 21.495], [12.811, 10.675, 21.495], [12.132, 3.072, 21.495], [16.206, 7.219, 21.495], [15.527, 9.984, 21.495], [14.848, 12.749, 21.495], [7.832, 3.303, 23.72], [9.869, 5.376, 23.72], [9.19, 8.141, 23.72], [8.511, 10.906, 23.72], [12.585, 4.685, 23.72], [11.906, 7.45, 23.72], [11.227, 10.214, 23.72], [10.548, 12.979, 23.72], [15.3, 3.994, 23.72], [14.622, 6.758, 23.72], [13.943, 9.523, 23.72], [13.264, 12.288, 23.72], [7.153, 6.067, 23.72], [6.474, 8.832, 23.72], [15.98, 11.597, 23.72]]}, "structure_relaxed_by_DFT": {"cell_angstrom": [[10.185, 0.0, 0.0], [0.0, 10.368, 0.0], [0.0, 0.0, 29.22]], "elements": ["O", "O", "O", "O", "O", "O", "O", "O", "Hf", "Hf", "Hf", "Hf", "Hf", "Hf", "Hf", "Hf", "O", "O", "O", "O", "O", "O", "O", "O", "O", "O", "O", "O", "O", "O", "O", "O", "Hf", "Hf", "Hf", "Hf", "Hf", "Hf", "Hf", "Hf", "O", "O", "O", "O", "O", "O", "O", "O", "O", "O", "O", "O", "O", "O", "O", "O", "Hf", "Hf", "Hf", "Hf", "Hf", "Hf", "Hf", "Hf", "O", "O", "O", "O", "O", "O", "O", "O", "O", "O", "O", "O", "O", "O", "O", "O", "Hf", "Hf", "Hf", "Hf", "Hf", "Hf", "Hf", "Hf", "O", "O", "O", "O", "O", "O", "O", "O", "Re", "Re", "Re", "Re", "Re", "Re", "Re", "Re", "Re", "Re", "Re", "Re", "Re", "Re", "Re", "Re", "Re", "Re", "Re", "Re", "Re", "Re", "Re", "Re", "Re", "Re", "Re", "Re", "Re", "Re", "Re", "Re", "Re", "Re", "Re", "Re", "Re", "Re", "Re", "Re", "Re", "Re", "Re", "Re", "Re", "Re", "Re", "Re", "Re", "Re", "Re", "Re", "Re", "Re", "Re", "Re", "Re", "Re", "Re", "Re"], "positions_angstrom": [[1.488, 1.514, 5.5], [1.488, 6.698, 5.5], [6.58, 1.514, 5.5], [6.58, 6.698, 5.5], [3.794, 4.166, 5.854], [3.794, 9.35, 5.854], [8.887, 4.166, 5.854], [8.887, 9.35, 5.854], [0.268, 0.239, 6.414], [0.268, 5.422, 6.414], [5.36, 0.239, 6.414], [5.36, 5.422, 6.414], [2.623, 2.762, 6.657], [2.623, 7.946, 6.657], [7.715, 2.762, 6.657], [7.715, 7.946, 6.657], [4.128, 1.546, 7.155], [4.128, 6.73, 7.155], [9.22, 1.546, 7.155], [9.22, 6.73, 7.155], [1.038, 3.871, 7.583], [1.038, 9.055, 7.583], [6.131, 3.871, 7.583], [6.131, 9.055, 7.583], [1.408, 1.202, 8.057], [1.408, 6.386, 8.057], [6.501, 1.202, 8.057], [6.501, 6.386, 8.057], [3.356, 3.508, 8.587], [3.356, 8.692, 8.587], [8.449, 3.508, 8.587], [8.449, 8.692, 8.587], [5.029, 2.372, 8.974], [5.029, 7.555, 8.974], [10.122, 2.372, 8.974], [10.122, 7.555, 8.974], [2.172, 4.947, 9.362], [2.172, 10.131, 9.362], [7.265, 4.947, 9.362], [7.265, 10.131, 9.362], [3.828, 0.927, 9.732], [3.828, 6.111, 9.732], [8.92, 0.927, 9.732], [8.92, 6.111, 9.732], [0.587, 3.844, 10.377], [0.587, 9.028, 10.377], [5.68, 3.844, 10.377], [5.68, 9.028, 10.377], [1.055, 1.322, 10.67], [1.065, 6.497, 10.663], [6.151, 1.333, 10.667], [6.163, 6.505, 10.663], [2.934, 4.254, 11.239], [2.926, 9.45, 11.246], [8.022, 4.26, 11.228], [8.034, 9.451, 11.219], [4.581, 0.242, 11.613], [4.606, 5.387, 11.603], [9.687, 0.228, 11.613], [9.673, 5.429, 11.628], [1.711, 2.82, 12.017], [1.748, 7.972, 11.994], [6.802, 2.832, 12.018], [6.834, 8.014, 11.998], [3.384, 1.668, 12.381], [3.452, 6.86, 12.328], [8.463, 1.645, 12.398], [8.543, 6.917, 12.366], [0.188, 3.977, 12.963], [0.25, 9.123, 12.94], [5.294, 3.966, 12.999], [5.293, 9.155, 12.931], [0.625, 1.301, 13.36], [0.701, 6.516, 13.361], [5.711, 1.349, 13.338], [5.821, 6.534, 13.331], [2.551, 3.521, 13.835], [2.556, 8.641, 13.877], [7.697, 3.666, 13.785], [7.692, 8.831, 13.812], [4.135, 2.438, 14.285], [4.19, 7.531, 14.227], [9.227, 2.454, 14.243], [9.33, 7.735, 14.272], [1.463, 5.03, 14.594], [1.434, 10.15, 14.556], [6.615, 5.108, 14.585], [6.47, 10.21, 14.534], [3.134, 0.766, 14.906], [3.34, 5.817, 14.846], [7.894, 1.185, 15.044], [8.325, 6.133, 14.895], [5.164, 3.884, 15.684], [5.323, 8.735, 15.426], [0.433, 3.399, 15.44], [-0.424, 9.52, 15.431], [6.679, 4.352, 17.265], [8.582, 6.396, 17.048], [8.187, 9.238, 17.193], [7.427, 11.994, 17.061], [11.348, 5.987, 17.247], [10.758, 8.562, 17.024], [10.143, 11.267, 17.234], [9.406, 3.829, 17.118], [14.002, 5.316, 16.922], [13.355, 7.993, 17.296], [12.929, 10.829, 17.074], [12.009, 3.135, 17.166], [16.153, 7.348, 17.096], [15.493, 9.924, 17.186], [14.865, 12.799, 17.208], [7.842, 3.257, 19.227], [9.827, 5.34, 19.248], [9.191, 8.063, 19.201], [8.463, 10.894, 19.222], [12.598, 4.674, 19.18], [11.916, 7.439, 19.302], [11.263, 10.2, 19.209], [10.521, 12.955, 19.208], [15.23, 4.027, 19.226], [14.635, 6.72, 19.173], [13.952, 9.552, 19.262], [13.235, 12.286, 19.221], [7.134, 6.059, 19.212], [6.479, 8.819, 19.215], [15.982, 11.581, 19.213], [6.667, 4.487, 21.447], [8.704, 6.56, 21.447], [8.025, 9.325, 21.447], [7.346, 12.09, 21.447], [11.42, 5.869, 21.447], [10.74, 8.634, 21.447], [10.062, 11.398, 21.447], [9.382, 3.796, 21.447], [14.135, 5.178, 21.447], [13.456, 7.943, 21.447], [12.777, 10.707, 21.447], [12.098, 3.104, 21.447], [16.172, 7.251, 21.447], [15.493, 10.016, 21.447], [14.814, 12.781, 21.447], [7.798, 3.335, 23.672], [9.835, 5.408, 23.672], [9.156, 8.173, 23.672], [8.477, 10.938, 23.672], [12.551, 4.717, 23.672], [11.872, 7.482, 23.672], [11.193, 10.247, 23.672], [10.514, 13.011, 23.672], [15.267, 4.026, 23.672], [14.588, 6.791, 23.672], [13.909, 9.556, 23.672], [13.23, 12.32, 23.672], [7.119, 6.1, 23.672], [6.44, 8.864, 23.672], [15.946, 11.629, 23.672]]}, "run_times": ["search of a film's placings with PET-MAD (156 atoms): 114 s on 16 vCPUs (Intel Xeon).", "r²SCAN+rVV10 relaxation of a slab, 5 runs (60 to 156 atoms): 113 to 958 s each on 16 vCPUs (AMD EPYC, Intel Xeon).", "r²SCAN+rVV10 levels of a slab (156 atoms): 171 s on 16 vCPUs (AMD EPYC)."]}